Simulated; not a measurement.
{"series": "Selective deposition: SiH₄ [silane] on each surface", "what_changes": "the surface", "about": "These values are gathered from the members' own records, and the series may have further members that aren't given here. A pair of members is compared in the methods that have both. The methods disagree on it if two put it in opposite orders, each by more than any stated margin, and it's otherwise too close to tell if one is within that margin. Signs are counted likewise. A percentage is null where the mean size is within the margin. Agreement between methods doesn't show that they're right.", "quantities": [{"quantity": "the whole molecule's adsorption energy, in eV", "methods_and_checks": ["Plane-wave PAW DFT on slabs in the DFT code. Learned potentials proposed the structures, r²SCAN+rVV10 converged them, and any other method is a single point on those. Energies have no zero-point terms. The fastest of the searched reactions is taken for each member, by transition-state theory at 250 °C and 10 Pa, so its sort can change along the series. No rate can exceed the gas's collisions with a site. A star marks what is bound to the surface, and an amorphous face is one small patch, whose sites may not be typical. A product can fall back until its by-product leaves, or until a further step uses it up, which is assumed to take a second. An H atom that splits off an arriving molecule on a metal is assumed not to return. This method's transition states missed our check against measurements: r²SCAN+rVV10 put 18 of 19, mostly of small molecules on silicon and metals, lower against the gas than experiments do, and was off by 0.38 eV on average (76% of their mean size, or 3.7 decades in a rate at 250 °C), and rev-vdW-DF2 by 0.30 eV (59%). A second check judged r²SCAN+rVV10's mean errors by pass marks that we fixed beforehand. Its measurements are mostly of small molecules, and its desorptions mostly of weakly bound ones, near 200 K. The 55 free-energy barriers to desorption from metals were 22% off, mostly too high, which passes, but is no better than guessing one value for all (rev-vdW-DF2 was 30% off, mostly too low, and misses). Without Au and Ag r²SCAN+rVV10's error is 32%, which would miss. The 31 on bare oxides and graphite were 18% off, which passes (rev-vdW-DF2 was 29% off, and misses). The 20 prefactors of desorption were 1.5 decades off, mostly too high, which only just passes, but is no better than guessing one value for all. The 16 free-energy barriers to a first reaction on metals were 26% off, mostly too low, which misses (rev-vdW-DF2 was 26% off, mostly too low, and misses). The 14 free-energy barriers to a layer's decomposition on metals were 51% off, mostly too high, which misses, and is no better than guessing one value for all (rev-vdW-DF2 was 50% off, and misses). The worst was four times too high, in a perfect layer that left its fragments no free site, and 3 more layers gave no value. The 10 chances that a precursor reacts at a collision were 4.2 decades off, too high in 8, which misses, and is no better than guessing one value for all (rev-vdW-DF2 was 4.0 decades off, too high in 8, and misses). About half of those references are our estimates from the dose that saturates a face, whereas the calculation is for its best site. The 12 chances that H₂ or CH₄ reacts at a collision with a metal were 1.6 decades off, too high in 12, which passes (rev-vdW-DF2 was 1.0 decades off, too high in 10, and passes). The 43 full layers' densities were 27% off, which misses. On metals the outcome was right for 42 of 43 molecules that react on heating, and 18 of 27 that leave whole, which misses. Another 5 of its slowest cases hadn't ended. No rate was checked for a precursor of Mo, Ru or Hf, on a native oxide, or for any precursor on a layer. These are calculated steps on ideal slabs, and no forecast of whether or where a film grows, even where the methods agree. A rule that we built on such steps called 22 of 50 published cases of selective deposition rightly (44%), where always saying “no selectivity” gets 25."], "members": [{"member": "Ge(100)-(2×1), with one H on each dimer atom", "note": "Our H-terminated Ge(100) is taken to keep all its H, but a dimer's loss of H₂ costs only 1.3 eV on average in r²SCAN+rVV10. So a hot face has some bare dimers, whose reactions are left out, and can outweigh those that are given.", "r²SCAN+rVV10": -0.21, "rev-vdW-DF2": -0.19, "optB88-vdW": -0.26, "HSE06-D3(BJ)": -0.32, "ωB97M-V": -0.28}, {"member": "Si(100)-(2×1), with one Cl on each dimer atom", "r²SCAN+rVV10": -0.13, "rev-vdW-DF2": -0.13, "optB88-vdW": -0.2, "HSE06-D3(BJ)": -0.16, "ωB97M-V": -0.15}, {"member": "Si(100)-(2×1), with one H on each dimer atom", "note": "Our H-terminated Si(100) is taken to keep all its H, but a dimer's loss of H₂ costs only 2.2 eV on average in r²SCAN+rVV10. So a hot face has some bare dimers, whose reactions are left out, and can outweigh those that are given.", "r²SCAN+rVV10": -0.19, "rev-vdW-DF2": -0.2, "optB88-vdW": -0.27, "HSE06-D3(BJ)": -0.29, "ωB97M-V": -0.26}, {"member": "Si(110), with one H on each top Si atom", "r²SCAN+rVV10": -0.15, "rev-vdW-DF2": -0.16, "optB88-vdW": -0.21, "HSE06-D3(BJ)": -0.21, "ωB97M-V": -0.19}, {"member": "Si₀.₅Ge₀.₅(100)-(2×1), with one Cl on each dimer atom", "r²SCAN+rVV10": -0.14, "rev-vdW-DF2": -0.13, "optB88-vdW": -0.19, "HSE06-D3(BJ)": -0.18, "ωB97M-V": -0.16}, {"member": "Si₀.₅Ge₀.₅(100)-(2×1), with one H on each dimer atom", "note": "Our H-terminated SiGe(100) is taken to keep all its H, but a dimer's loss of H₂ costs only 1.7 eV on average in r²SCAN+rVV10. So a hot face has some bare dimers, whose reactions are left out, and can outweigh those that are given.", "r²SCAN+rVV10": -0.2, "rev-vdW-DF2": -0.2, "optB88-vdW": -0.27, "HSE06-D3(BJ)": -0.31, "ωB97M-V": -0.28}, {"member": "amorphous Al₂O₃ with 7.2 OH per nm²", "note": "One of the face's protons moved to, or well towards, another atom under the bound molecule. The binding includes that, and no barrier to it was searched for.", "r²SCAN+rVV10": -0.46, "rev-vdW-DF2": -0.36, "optB88-vdW": -0.48, "HSE06-D3(BJ)": -0.53, "ωB97M-V": -0.51}, {"member": "amorphous HfO₂ with 6.7 OH per nm²", "r²SCAN+rVV10": -0.4, "rev-vdW-DF2": -0.32, "optB88-vdW": -0.43, "HSE06-D3(BJ)": -0.51, "ωB97M-V": -0.45}, {"member": "amorphous SiO₂ with 4.1 OH per nm²", "r²SCAN+rVV10": -0.33, "rev-vdW-DF2": -0.31, "optB88-vdW": -0.44, "HSE06-D3(BJ)": -0.41, "ωB97M-V": -0.37}, {"member": "amorphous Si₂N₂O with 1.7 NH₂, 3.4 OH and 3.4 NH per nm²", "r²SCAN+rVV10": -0.3, "rev-vdW-DF2": -0.25, "optB88-vdW": -0.35, "HSE06-D3(BJ)": -0.35, "ωB97M-V": -0.34}, {"member": "amorphous Si₃N₄ with 4.3 NH₂ and 4.3 NH per nm²", "r²SCAN+rVV10": -0.37, "rev-vdW-DF2": -0.35, "optB88-vdW": -0.44, "HSE06-D3(BJ)": -0.48, "ωB97M-V": -0.42}, {"member": "bare Cu(111)", "r²SCAN+rVV10": -0.6, "rev-vdW-DF2": -0.22, "optB88-vdW": -0.08}, {"member": "bare Ge(100), with buckled dimers (p(2×2))", "note": "Scissions were searched for within a row of dimers. One across the trough between two rows is given only if a pose fell that way, and its top might be lower, as one molecule's was by 0.25 eV.", "r²SCAN+rVV10": -0.37, "rev-vdW-DF2": -0.28, "optB88-vdW": -0.33, "HSE06-D3(BJ)": -0.48}, {"member": "bare Mo(110)", "note": "The search for poses also met a reacted state (SiH₄ → SiH₂* + H* + H*) at about -3.4 eV in r²SCAN+rVV10, below the bound molecule and every product on the surface that is given. No path to it is given, so the molecule may be held more firmly than these values and rates suggest.", "r²SCAN+rVV10": -2.78, "rev-vdW-DF2": -2.45, "optB88-vdW": -2.25}, {"member": "bare Ru(0001)", "note": "No bound state of the whole molecule was found. The search for poses also met a reacted state (SiH₄ → SiH* + H* + H* + H*) at about -3.6 eV in r²SCAN+rVV10, below the bound molecule and every product on the surface that is given. No path to it is given, so the molecule may be held more firmly than these values and rates suggest."}, {"member": "bare Si(100), with buckled dimers (p(2×2))", "note": "Scissions were searched for within a row of dimers. One across the trough between two rows is given only if a pose fell that way, and its top might be lower, as one molecule's was by 0.25 eV.", "r²SCAN+rVV10": -0.43, "rev-vdW-DF2": -0.39, "optB88-vdW": -0.42, "HSE06-D3(BJ)": -0.57}, {"member": "bare Si₀.₅Ge₀.₅(100), with buckled dimers (p(2×2))", "note": "Scissions were searched for within a row of dimers. One across the trough between two rows is given only if a pose fell that way, and its top might be lower, as one molecule's was by 0.25 eV.", "r²SCAN+rVV10": -0.44, "rev-vdW-DF2": -0.34, "optB88-vdW": -0.38, "HSE06-D3(BJ)": -0.56}, {"member": "bare TiN(100)", "r²SCAN+rVV10": -0.85, "rev-vdW-DF2": -0.58, "optB88-vdW": -0.58}, {"member": "bare W(110)", "r²SCAN+rVV10": -3.15, "rev-vdW-DF2": -2.66, "optB88-vdW": -2.42}, {"member": "dried amorphous SiO₂, with strained, exposed Si and 1.4 free OH per nm²", "r²SCAN+rVV10": -0.31, "rev-vdW-DF2": -0.3, "optB88-vdW": -0.43, "HSE06-D3(BJ)": -0.4, "ωB97M-V": -0.34}, {"member": "methylated amorphous SiO₂ (a model of SiOCH), with 2.8 Si–CH₃ and 1.4 OH per nm²", "r²SCAN+rVV10": -0.28, "rev-vdW-DF2": -0.29, "optB88-vdW": -0.42, "HSE06-D3(BJ)": -0.39, "ωB97M-V": -0.33}], "agreement": {"margin": 0.03, "all methods": {"on_each_member's_sign": {"agree": 20, "disagree": 0}, "on_each_pair's_order": {"agree": 131, "disagree": 25, "too_close_to_tell": 34}}, "rev-vdW-DF2 against r²SCAN+rVV10": {"on_each_member's_sign": {"agree": 20, "disagree": 0}, "on_each_pair's_order": {"agree": 146, "disagree": 9, "too_close_to_tell": 35}, "mean_difference": 0.099, "mean_absolute_difference_as_percent_of_the_mean_size": 16.9, "mean_absolute_difference_in_changes_between_members_as_percent_of_their_mean_size": 22.1}, "optB88-vdW against r²SCAN+rVV10": {"on_each_member's_sign": {"agree": 20, "disagree": 0}, "on_each_pair's_order": {"agree": 135, "disagree": 24, "too_close_to_tell": 31}, "mean_difference": 0.062, "mean_absolute_difference_as_percent_of_the_mean_size": 25.5, "mean_absolute_difference_in_changes_between_members_as_percent_of_their_mean_size": 35.9}, "HSE06-D3(BJ) against r²SCAN+rVV10": {"on_each_member's_sign": {"agree": 16, "disagree": 0}, "on_each_pair's_order": {"agree": 99, "disagree": 0, "too_close_to_tell": 21}, "mean_difference": -0.09, "mean_absolute_difference_as_percent_of_the_mean_size": 30.6, "mean_absolute_difference_in_changes_between_members_as_percent_of_their_mean_size": 26.9}, "ωB97M-V against r²SCAN+rVV10": {"on_each_member's_sign": {"agree": 13, "disagree": 0}, "on_each_pair's_order": {"agree": 66, "disagree": 0, "too_close_to_tell": 12}, "mean_difference": -0.0469, "mean_absolute_difference_as_percent_of_the_mean_size": 17.6, "mean_absolute_difference_in_changes_between_members_as_percent_of_their_mean_size": 17.0}}}, {"quantity": "the energy of the fastest reaction's top, from the reactants, in eV", "methods_and_checks": ["Plane-wave PAW DFT on slabs in the DFT code. Learned potentials proposed the structures, r²SCAN+rVV10 converged them, and any other method is a single point on those. Energies have no zero-point terms. The fastest of the searched reactions is taken for each member, by transition-state theory at 250 °C and 10 Pa, so its sort can change along the series. No rate can exceed the gas's collisions with a site. A star marks what is bound to the surface, and an amorphous face is one small patch, whose sites may not be typical. A product can fall back until its by-product leaves, or until a further step uses it up, which is assumed to take a second. An H atom that splits off an arriving molecule on a metal is assumed not to return. This method's transition states missed our check against measurements: r²SCAN+rVV10 put 18 of 19, mostly of small molecules on silicon and metals, lower against the gas than experiments do, and was off by 0.38 eV on average (76% of their mean size, or 3.7 decades in a rate at 250 °C), and rev-vdW-DF2 by 0.30 eV (59%). A second check judged r²SCAN+rVV10's mean errors by pass marks that we fixed beforehand. Its measurements are mostly of small molecules, and its desorptions mostly of weakly bound ones, near 200 K. The 55 free-energy barriers to desorption from metals were 22% off, mostly too high, which passes, but is no better than guessing one value for all (rev-vdW-DF2 was 30% off, mostly too low, and misses). Without Au and Ag r²SCAN+rVV10's error is 32%, which would miss. The 31 on bare oxides and graphite were 18% off, which passes (rev-vdW-DF2 was 29% off, and misses). The 20 prefactors of desorption were 1.5 decades off, mostly too high, which only just passes, but is no better than guessing one value for all. The 16 free-energy barriers to a first reaction on metals were 26% off, mostly too low, which misses (rev-vdW-DF2 was 26% off, mostly too low, and misses). The 14 free-energy barriers to a layer's decomposition on metals were 51% off, mostly too high, which misses, and is no better than guessing one value for all (rev-vdW-DF2 was 50% off, and misses). The worst was four times too high, in a perfect layer that left its fragments no free site, and 3 more layers gave no value. The 10 chances that a precursor reacts at a collision were 4.2 decades off, too high in 8, which misses, and is no better than guessing one value for all (rev-vdW-DF2 was 4.0 decades off, too high in 8, and misses). About half of those references are our estimates from the dose that saturates a face, whereas the calculation is for its best site. The 12 chances that H₂ or CH₄ reacts at a collision with a metal were 1.6 decades off, too high in 12, which passes (rev-vdW-DF2 was 1.0 decades off, too high in 10, and passes). The 43 full layers' densities were 27% off, which misses. On metals the outcome was right for 42 of 43 molecules that react on heating, and 18 of 27 that leave whole, which misses. Another 5 of its slowest cases hadn't ended. No rate was checked for a precursor of Mo, Ru or Hf, on a native oxide, or for any precursor on a layer. These are calculated steps on ideal slabs, and no forecast of whether or where a film grows, even where the methods agree. A rule that we built on such steps called 22 of 50 published cases of selective deposition rightly (44%), where always saying “no selectivity” gets 25."], "members": [{"member": "Ge(100)-(2×1), with one H on each dimer atom", "note": "Ge–H* + SiH₄ → Ge–SiH₃* + H₂. Our H-terminated Ge(100) is taken to keep all its H, but a dimer's loss of H₂ costs only 1.3 eV on average in r²SCAN+rVV10. So a hot face has some bare dimers, whose reactions are left out, and can outweigh those that are given.", "r²SCAN+rVV10": 1.61, "rev-vdW-DF2": 1.35, "optB88-vdW": 1.31, "HSE06-D3(BJ)": 1.51, "ωB97M-V": 1.96}, {"member": "Si(100)-(2×1), with one Cl on each dimer atom", "note": "Cl* + SiH₄ → H* + SiH₃Cl.", "r²SCAN+rVV10": 1.44, "rev-vdW-DF2": 1.37, "optB88-vdW": 1.35, "HSE06-D3(BJ)": 1.36, "ωB97M-V": 1.5}, {"member": "Si(100)-(2×1), with one H on each dimer atom", "note": "SiH₄ → SiH₃* + H*, opening one of the face's Si–Si bonds. Our H-terminated Si(100) is taken to keep all its H, but a dimer's loss of H₂ costs only 2.2 eV on average in r²SCAN+rVV10. So a hot face has some bare dimers, whose reactions are left out, and can outweigh those that are given.", "r²SCAN+rVV10": 2.16, "rev-vdW-DF2": 2.05, "optB88-vdW": 2.01, "HSE06-D3(BJ)": 2.01, "ωB97M-V": 2.21}, {"member": "Si(110), with one H on each top Si atom", "note": "Si–H* + SiH₄ → Si–SiH₃* + H₂. Another proposed path, which might be lower, came to nothing in DFT.", "r²SCAN+rVV10": 2.41, "rev-vdW-DF2": 2.35, "optB88-vdW": 2.4, "HSE06-D3(BJ)": 2.33, "ωB97M-V": 2.75}, {"member": "Si₀.₅Ge₀.₅(100)-(2×1), with one Cl on each dimer atom", "note": "Cl* + SiH₄ → H* + SiH₃Cl.", "r²SCAN+rVV10": 1.2, "rev-vdW-DF2": 1.1, "optB88-vdW": 1.05, "HSE06-D3(BJ)": 1.1, "ωB97M-V": 1.18}, {"member": "Si₀.₅Ge₀.₅(100)-(2×1), with one H on each dimer atom", "note": "Ge–H* + SiH₄ → Ge–SiH₃* + H₂. Our H-terminated SiGe(100) is taken to keep all its H, but a dimer's loss of H₂ costs only 1.7 eV on average in r²SCAN+rVV10. So a hot face has some bare dimers, whose reactions are left out, and can outweigh those that are given.", "r²SCAN+rVV10": 1.84, "rev-vdW-DF2": 1.59, "optB88-vdW": 1.57, "HSE06-D3(BJ)": 1.7, "ωB97M-V": 2.07}, {"member": "amorphous Al₂O₃ with 7.2 OH per nm²", "note": "O–H* + SiH₄ → O–SiH₃* + H₂. Its saddle is DFT's version of a proposed path's top, and wasn't joined to the reactants and the product, so a higher one may lie on the way. One of the face's protons moved to, or well towards, another atom under the bound molecule. The binding includes that, and no barrier to it was searched for.", "r²SCAN+rVV10": 0.34, "rev-vdW-DF2": 0.43, "optB88-vdW": 0.39, "HSE06-D3(BJ)": 0.38, "ωB97M-V": 0.55}, {"member": "amorphous HfO₂ with 6.7 OH per nm²", "note": "O–H* + SiH₄ → O–SiH₃* + H₂.", "r²SCAN+rVV10": 0.45, "rev-vdW-DF2": 0.53, "optB88-vdW": 0.44, "HSE06-D3(BJ)": 0.44, "ωB97M-V": 0.53}, {"member": "amorphous SiO₂ with 4.1 OH per nm²", "note": "O–H* + SiH₄ → O–SiH₃* + H₂.", "r²SCAN+rVV10": 1.17, "rev-vdW-DF2": 1.17, "optB88-vdW": 1.12, "HSE06-D3(BJ)": 1.23, "ωB97M-V": 1.45}, {"member": "amorphous Si₂N₂O with 1.7 NH₂, 3.4 OH and 3.4 NH per nm²", "note": "O–H* + SiH₄ → O–SiH₃* + H₂.", "r²SCAN+rVV10": 1.08, "rev-vdW-DF2": 1.1, "optB88-vdW": 1.06, "HSE06-D3(BJ)": 1.03, "ωB97M-V": 1.2}, {"member": "amorphous Si₃N₄ with 4.3 NH₂ and 4.3 NH per nm²", "note": "N–H* + SiH₄ → N–SiH₃* + H₂. Its saddle is very loose, or another motion's.", "r²SCAN+rVV10": 1.09, "rev-vdW-DF2": 1.1, "optB88-vdW": 1.07, "HSE06-D3(BJ)": 0.98, "ωB97M-V": 1.17}, {"member": "bare Cu(111)", "note": "SiH₄ → SiH₃* + H*.", "r²SCAN+rVV10": -0.59, "rev-vdW-DF2": -0.19, "optB88-vdW": -0.05}, {"member": "bare Ge(100), with buckled dimers (p(2×2))", "note": "SiH₄ → SiH₃* + H*. Scissions were searched for within a row of dimers. One across the trough between two rows is given only if a pose fell that way, and its top might be lower, as one molecule's was by 0.25 eV.", "r²SCAN+rVV10": 0.19, "rev-vdW-DF2": 0.38, "optB88-vdW": 0.4, "HSE06-D3(BJ)": 0.2}, {"member": "bare Mo(110)", "note": "SiH₄ → SiH₃* + H*. The search for poses also met a reacted state (SiH₄ → SiH₂* + H* + H*) at about -3.4 eV in r²SCAN+rVV10, below the bound molecule and every product on the surface that is given. No path to it is given, so the molecule may be held more firmly than these values and rates suggest.", "r²SCAN+rVV10": -2.78, "rev-vdW-DF2": -2.44, "optB88-vdW": -2.24}, {"member": "bare Ru(0001)", "note": "SiH₄ → SiH₃* + H*. A path with no barrier was found. The search for poses also met a reacted state (SiH₄ → SiH* + H* + H* + H*) at about -3.6 eV in r²SCAN+rVV10, below the bound molecule and every product on the surface that is given. No path to it is given, so the molecule may be held more firmly than these values and rates suggest."}, {"member": "bare Si(100), with buckled dimers (p(2×2))", "note": "SiH₄ → SiH₃* + H*. Scissions were searched for within a row of dimers. One across the trough between two rows is given only if a pose fell that way, and its top might be lower, as one molecule's was by 0.25 eV.", "r²SCAN+rVV10": -0.19, "rev-vdW-DF2": -0.06, "optB88-vdW": -0.06, "HSE06-D3(BJ)": -0.25}, {"member": "bare Si₀.₅Ge₀.₅(100), with buckled dimers (p(2×2))", "note": "SiH₄ → SiH₃* + H*. Scissions were searched for within a row of dimers. One across the trough between two rows is given only if a pose fell that way, and its top might be lower, as one molecule's was by 0.25 eV.", "r²SCAN+rVV10": -0.04, "rev-vdW-DF2": 0.13, "optB88-vdW": 0.13, "HSE06-D3(BJ)": -0.08}, {"member": "bare TiN(100)", "note": "SiH₄ → SiH₃* + H*.", "r²SCAN+rVV10": 0.17, "rev-vdW-DF2": 0.38, "optB88-vdW": 0.3}, {"member": "bare W(110)", "note": "SiH₄ → SiH₃* + H*.", "r²SCAN+rVV10": -3.13, "rev-vdW-DF2": -2.64, "optB88-vdW": -2.39}, {"member": "dried amorphous SiO₂, with strained, exposed Si and 1.4 free OH per nm²", "note": "SiH₄ → SiH₃* + H*, opening one of the face's Si–O bonds.", "r²SCAN+rVV10": 0.04, "rev-vdW-DF2": 0.08, "optB88-vdW": 0.01, "HSE06-D3(BJ)": -0.03, "ωB97M-V": 0.1}, {"member": "methylated amorphous SiO₂ (a model of SiOCH), with 2.8 Si–CH₃ and 1.4 OH per nm²", "note": "O–H* + SiH₄ → O–SiH₃* + H₂.", "r²SCAN+rVV10": 1.33, "rev-vdW-DF2": 1.36, "optB88-vdW": 1.31, "HSE06-D3(BJ)": 1.32, "ωB97M-V": 1.46}], "agreement": {"margin": 0.03, "all methods": {"on_each_member's_sign": {"agree": 18, "disagree": 1, "too_close_to_tell": 1}, "on_each_pair's_order": {"agree": 177, "disagree": 2, "too_close_to_tell": 11}}, "rev-vdW-DF2 against r²SCAN+rVV10": {"on_each_member's_sign": {"agree": 19, "disagree": 1}, "on_each_pair's_order": {"agree": 181, "disagree": 1, "too_close_to_tell": 8}, "mean_difference": 0.0675, "mean_absolute_difference_as_percent_of_the_mean_size": 13.1, "mean_absolute_difference_in_changes_between_members_as_percent_of_their_mean_size": 14.6}, "optB88-vdW against r²SCAN+rVV10": {"on_each_member's_sign": {"agree": 18, "disagree": 1, "too_close_to_tell": 1}, "on_each_pair's_order": {"agree": 180, "disagree": 2, "too_close_to_tell": 8}, "mean_difference": 0.0695, "mean_absolute_difference_as_percent_of_the_mean_size": 15.6, "mean_absolute_difference_in_changes_between_members_as_percent_of_their_mean_size": 18.7}, "HSE06-D3(BJ) against r²SCAN+rVV10": {"on_each_member's_sign": {"agree": 15, "disagree": 0, "too_close_to_tell": 1}, "on_each_pair's_order": {"agree": 118, "disagree": 0, "too_close_to_tell": 2}, "mean_difference": -0.0556, "mean_absolute_difference_as_percent_of_the_mean_size": 6.7, "mean_absolute_difference_in_changes_between_members_as_percent_of_their_mean_size": 7.6}, "ωB97M-V against r²SCAN+rVV10": {"on_each_member's_sign": {"agree": 13, "disagree": 0}, "on_each_pair's_order": {"agree": 72, "disagree": 0, "too_close_to_tell": 6}, "mean_difference": 0.152, "mean_absolute_difference_as_percent_of_the_mean_size": 12.4, "mean_absolute_difference_in_changes_between_members_as_percent_of_their_mean_size": 17.1}}}, {"quantity": "the fastest reaction's barrier from the bound molecule, in eV", "methods_and_checks": ["Plane-wave PAW DFT on slabs in the DFT code. Learned potentials proposed the structures, r²SCAN+rVV10 converged them, and any other method is a single point on those. Energies have no zero-point terms. The fastest of the searched reactions is taken for each member, by transition-state theory at 250 °C and 10 Pa, so its sort can change along the series. No rate can exceed the gas's collisions with a site. A star marks what is bound to the surface, and an amorphous face is one small patch, whose sites may not be typical. A product can fall back until its by-product leaves, or until a further step uses it up, which is assumed to take a second. An H atom that splits off an arriving molecule on a metal is assumed not to return. This method's transition states missed our check against measurements: r²SCAN+rVV10 put 18 of 19, mostly of small molecules on silicon and metals, lower against the gas than experiments do, and was off by 0.38 eV on average (76% of their mean size, or 3.7 decades in a rate at 250 °C), and rev-vdW-DF2 by 0.30 eV (59%). A second check judged r²SCAN+rVV10's mean errors by pass marks that we fixed beforehand. Its measurements are mostly of small molecules, and its desorptions mostly of weakly bound ones, near 200 K. The 55 free-energy barriers to desorption from metals were 22% off, mostly too high, which passes, but is no better than guessing one value for all (rev-vdW-DF2 was 30% off, mostly too low, and misses). Without Au and Ag r²SCAN+rVV10's error is 32%, which would miss. The 31 on bare oxides and graphite were 18% off, which passes (rev-vdW-DF2 was 29% off, and misses). The 20 prefactors of desorption were 1.5 decades off, mostly too high, which only just passes, but is no better than guessing one value for all. The 16 free-energy barriers to a first reaction on metals were 26% off, mostly too low, which misses (rev-vdW-DF2 was 26% off, mostly too low, and misses). The 14 free-energy barriers to a layer's decomposition on metals were 51% off, mostly too high, which misses, and is no better than guessing one value for all (rev-vdW-DF2 was 50% off, and misses). The worst was four times too high, in a perfect layer that left its fragments no free site, and 3 more layers gave no value. The 10 chances that a precursor reacts at a collision were 4.2 decades off, too high in 8, which misses, and is no better than guessing one value for all (rev-vdW-DF2 was 4.0 decades off, too high in 8, and misses). About half of those references are our estimates from the dose that saturates a face, whereas the calculation is for its best site. The 12 chances that H₂ or CH₄ reacts at a collision with a metal were 1.6 decades off, too high in 12, which passes (rev-vdW-DF2 was 1.0 decades off, too high in 10, and passes). The 43 full layers' densities were 27% off, which misses. On metals the outcome was right for 42 of 43 molecules that react on heating, and 18 of 27 that leave whole, which misses. Another 5 of its slowest cases hadn't ended. No rate was checked for a precursor of Mo, Ru or Hf, on a native oxide, or for any precursor on a layer. These are calculated steps on ideal slabs, and no forecast of whether or where a film grows, even where the methods agree. A rule that we built on such steps called 22 of 50 published cases of selective deposition rightly (44%), where always saying “no selectivity” gets 25."], "members": [{"member": "Ge(100)-(2×1), with one H on each dimer atom", "note": "Ge–H* + SiH₄ → Ge–SiH₃* + H₂. Our H-terminated Ge(100) is taken to keep all its H, but a dimer's loss of H₂ costs only 1.3 eV on average in r²SCAN+rVV10. So a hot face has some bare dimers, whose reactions are left out, and can outweigh those that are given.", "r²SCAN+rVV10": 1.82, "rev-vdW-DF2": 1.55, "optB88-vdW": 1.57, "HSE06-D3(BJ)": 1.83, "ωB97M-V": 2.24}, {"member": "Si(100)-(2×1), with one Cl on each dimer atom", "note": "Cl* + SiH₄ → H* + SiH₃Cl.", "r²SCAN+rVV10": 1.57, "rev-vdW-DF2": 1.5, "optB88-vdW": 1.54, "HSE06-D3(BJ)": 1.53, "ωB97M-V": 1.65}, {"member": "Si(100)-(2×1), with one H on each dimer atom", "note": "SiH₄ → SiH₃* + H*, opening one of the face's Si–Si bonds. Our H-terminated Si(100) is taken to keep all its H, but a dimer's loss of H₂ costs only 2.2 eV on average in r²SCAN+rVV10. So a hot face has some bare dimers, whose reactions are left out, and can outweigh those that are given.", "r²SCAN+rVV10": 2.35, "rev-vdW-DF2": 2.25, "optB88-vdW": 2.28, "HSE06-D3(BJ)": 2.3, "ωB97M-V": 2.48}, {"member": "Si(110), with one H on each top Si atom", "note": "Si–H* + SiH₄ → Si–SiH₃* + H₂. Another proposed path, which might be lower, came to nothing in DFT.", "r²SCAN+rVV10": 2.56, "rev-vdW-DF2": 2.51, "optB88-vdW": 2.61, "HSE06-D3(BJ)": 2.55, "ωB97M-V": 2.94}, {"member": "Si₀.₅Ge₀.₅(100)-(2×1), with one Cl on each dimer atom", "note": "Cl* + SiH₄ → H* + SiH₃Cl.", "r²SCAN+rVV10": 1.33, "rev-vdW-DF2": 1.23, "optB88-vdW": 1.24, "HSE06-D3(BJ)": 1.28, "ωB97M-V": 1.34}, {"member": "Si₀.₅Ge₀.₅(100)-(2×1), with one H on each dimer atom", "note": "Ge–H* + SiH₄ → Ge–SiH₃* + H₂. Our H-terminated SiGe(100) is taken to keep all its H, but a dimer's loss of H₂ costs only 1.7 eV on average in r²SCAN+rVV10. So a hot face has some bare dimers, whose reactions are left out, and can outweigh those that are given.", "r²SCAN+rVV10": 2.04, "rev-vdW-DF2": 1.79, "optB88-vdW": 1.84, "HSE06-D3(BJ)": 2.01, "ωB97M-V": 2.35}, {"member": "amorphous Al₂O₃ with 7.2 OH per nm²", "note": "O–H* + SiH₄ → O–SiH₃* + H₂. Its saddle is DFT's version of a proposed path's top, and wasn't joined to the reactants and the product, so a higher one may lie on the way. One of the face's protons moved to, or well towards, another atom under the bound molecule. The binding includes that, and no barrier to it was searched for.", "r²SCAN+rVV10": 0.8, "rev-vdW-DF2": 0.79, "optB88-vdW": 0.87, "HSE06-D3(BJ)": 0.91, "ωB97M-V": 1.06}, {"member": "amorphous HfO₂ with 6.7 OH per nm²", "note": "O–H* + SiH₄ → O–SiH₃* + H₂.", "r²SCAN+rVV10": 0.85, "rev-vdW-DF2": 0.86, "optB88-vdW": 0.88, "HSE06-D3(BJ)": 0.95, "ωB97M-V": 0.98}, {"member": "amorphous SiO₂ with 4.1 OH per nm²", "note": "O–H* + SiH₄ → O–SiH₃* + H₂.", "r²SCAN+rVV10": 1.5, "rev-vdW-DF2": 1.48, "optB88-vdW": 1.55, "HSE06-D3(BJ)": 1.64, "ωB97M-V": 1.82}, {"member": "amorphous Si₂N₂O with 1.7 NH₂, 3.4 OH and 3.4 NH per nm²", "note": "O–H* + SiH₄ → O–SiH₃* + H₂.", "r²SCAN+rVV10": 1.39, "rev-vdW-DF2": 1.35, "optB88-vdW": 1.41, "HSE06-D3(BJ)": 1.38, "ωB97M-V": 1.54}, {"member": "amorphous Si₃N₄ with 4.3 NH₂ and 4.3 NH per nm²", "note": "N–H* + SiH₄ → N–SiH₃* + H₂. Its saddle is very loose, or another motion's.", "r²SCAN+rVV10": 1.46, "rev-vdW-DF2": 1.44, "optB88-vdW": 1.51, "HSE06-D3(BJ)": 1.46, "ωB97M-V": 1.59}, {"member": "bare Cu(111)", "note": "SiH₄ → SiH₃* + H*.", "r²SCAN+rVV10": 0.01, "rev-vdW-DF2": 0.02, "optB88-vdW": 0.03}, {"member": "bare Ge(100), with buckled dimers (p(2×2))", "note": "SiH₄ → SiH₃* + H*. Scissions were searched for within a row of dimers. One across the trough between two rows is given only if a pose fell that way, and its top might be lower, as one molecule's was by 0.25 eV.", "r²SCAN+rVV10": 0.56, "rev-vdW-DF2": 0.67, "optB88-vdW": 0.74, "HSE06-D3(BJ)": 0.68}, {"member": "bare Mo(110)", "note": "SiH₄ → SiH₃* + H*. The search for poses also met a reacted state (SiH₄ → SiH₂* + H* + H*) at about -3.4 eV in r²SCAN+rVV10, below the bound molecule and every product on the surface that is given. No path to it is given, so the molecule may be held more firmly than these values and rates suggest.", "r²SCAN+rVV10": 0.0, "rev-vdW-DF2": 0.0, "optB88-vdW": 0.0}, {"member": "bare Si(100), with buckled dimers (p(2×2))", "note": "SiH₄ → SiH₃* + H*. Scissions were searched for within a row of dimers. One across the trough between two rows is given only if a pose fell that way, and its top might be lower, as one molecule's was by 0.25 eV.", "r²SCAN+rVV10": 0.25, "rev-vdW-DF2": 0.32, "optB88-vdW": 0.36, "HSE06-D3(BJ)": 0.32}, {"member": "bare Si₀.₅Ge₀.₅(100), with buckled dimers (p(2×2))", "note": "SiH₄ → SiH₃* + H*. Scissions were searched for within a row of dimers. One across the trough between two rows is given only if a pose fell that way, and its top might be lower, as one molecule's was by 0.25 eV.", "r²SCAN+rVV10": 0.4, "rev-vdW-DF2": 0.46, "optB88-vdW": 0.51, "HSE06-D3(BJ)": 0.48}, {"member": "bare TiN(100)", "note": "SiH₄ → SiH₃* + H*.", "r²SCAN+rVV10": 1.02, "rev-vdW-DF2": 0.96, "optB88-vdW": 0.88}, {"member": "bare W(110)", "note": "SiH₄ → SiH₃* + H*.", "r²SCAN+rVV10": 0.02, "rev-vdW-DF2": 0.02, "optB88-vdW": 0.02}, {"member": "dried amorphous SiO₂, with strained, exposed Si and 1.4 free OH per nm²", "note": "SiH₄ → SiH₃* + H*, opening one of the face's Si–O bonds.", "r²SCAN+rVV10": 0.34, "rev-vdW-DF2": 0.38, "optB88-vdW": 0.44, "HSE06-D3(BJ)": 0.38, "ωB97M-V": 0.44}, {"member": "methylated amorphous SiO₂ (a model of SiOCH), with 2.8 Si–CH₃ and 1.4 OH per nm²", "note": "O–H* + SiH₄ → O–SiH₃* + H₂.", "r²SCAN+rVV10": 1.61, "rev-vdW-DF2": 1.65, "optB88-vdW": 1.73, "HSE06-D3(BJ)": 1.71, "ωB97M-V": 1.78}], "agreement": {"margin": 0.03, "all methods": {"on_each_member's_sign": {"agree": 17, "disagree": 0, "too_close_to_tell": 3}, "on_each_pair's_order": {"agree": 178, "disagree": 4, "too_close_to_tell": 8}}, "rev-vdW-DF2 against r²SCAN+rVV10": {"on_each_member's_sign": {"agree": 17, "disagree": 0, "too_close_to_tell": 3}, "on_each_pair's_order": {"agree": 185, "disagree": 1, "too_close_to_tell": 4}, "mean_difference": -0.0325, "mean_absolute_difference_as_percent_of_the_mean_size": 6.1, "mean_absolute_difference_in_changes_between_members_as_percent_of_their_mean_size": 11.1}, "optB88-vdW against r²SCAN+rVV10": {"on_each_member's_sign": {"agree": 17, "disagree": 0, "too_close_to_tell": 3}, "on_each_pair's_order": {"agree": 179, "disagree": 1, "too_close_to_tell": 10}, "mean_difference": 0.0065, "mean_absolute_difference_as_percent_of_the_mean_size": 7.7, "mean_absolute_difference_in_changes_between_members_as_percent_of_their_mean_size": 13.4}, "HSE06-D3(BJ) against r²SCAN+rVV10": {"on_each_member's_sign": {"agree": 16, "disagree": 0}, "on_each_pair's_order": {"agree": 119, "disagree": 1}, "mean_difference": 0.0362, "mean_absolute_difference_as_percent_of_the_mean_size": 4.6, "mean_absolute_difference_in_changes_between_members_as_percent_of_their_mean_size": 9.3}, "ωB97M-V against r²SCAN+rVV10": {"on_each_member's_sign": {"agree": 13, "disagree": 0}, "on_each_pair's_order": {"agree": 75, "disagree": 3}, "mean_difference": 0.199, "mean_absolute_difference_as_percent_of_the_mean_size": 13.2, "mean_absolute_difference_in_changes_between_members_as_percent_of_their_mean_size": 20.4}}}, {"quantity": "the fastest reaction's effective free-energy barrier G at 250 °C and 10 Pa, in eV, such that its rate for a site is (kT/h) exp(−G/kT)", "methods_and_checks": ["Plane-wave PAW DFT on slabs in the DFT code. Learned potentials proposed the structures, r²SCAN+rVV10 converged them, and any other method is a single point on those. Energies have no zero-point terms. The fastest of the searched reactions is taken for each member, by transition-state theory at 250 °C and 10 Pa, so its sort can change along the series. No rate can exceed the gas's collisions with a site. A star marks what is bound to the surface, and an amorphous face is one small patch, whose sites may not be typical. A product can fall back until its by-product leaves, or until a further step uses it up, which is assumed to take a second. An H atom that splits off an arriving molecule on a metal is assumed not to return. This method's transition states missed our check against measurements: r²SCAN+rVV10 put 18 of 19, mostly of small molecules on silicon and metals, lower against the gas than experiments do, and was off by 0.38 eV on average (76% of their mean size, or 3.7 decades in a rate at 250 °C), and rev-vdW-DF2 by 0.30 eV (59%). A second check judged r²SCAN+rVV10's mean errors by pass marks that we fixed beforehand. Its measurements are mostly of small molecules, and its desorptions mostly of weakly bound ones, near 200 K. The 55 free-energy barriers to desorption from metals were 22% off, mostly too high, which passes, but is no better than guessing one value for all (rev-vdW-DF2 was 30% off, mostly too low, and misses). Without Au and Ag r²SCAN+rVV10's error is 32%, which would miss. The 31 on bare oxides and graphite were 18% off, which passes (rev-vdW-DF2 was 29% off, and misses). The 20 prefactors of desorption were 1.5 decades off, mostly too high, which only just passes, but is no better than guessing one value for all. The 16 free-energy barriers to a first reaction on metals were 26% off, mostly too low, which misses (rev-vdW-DF2 was 26% off, mostly too low, and misses). The 14 free-energy barriers to a layer's decomposition on metals were 51% off, mostly too high, which misses, and is no better than guessing one value for all (rev-vdW-DF2 was 50% off, and misses). The worst was four times too high, in a perfect layer that left its fragments no free site, and 3 more layers gave no value. The 10 chances that a precursor reacts at a collision were 4.2 decades off, too high in 8, which misses, and is no better than guessing one value for all (rev-vdW-DF2 was 4.0 decades off, too high in 8, and misses). About half of those references are our estimates from the dose that saturates a face, whereas the calculation is for its best site. The 12 chances that H₂ or CH₄ reacts at a collision with a metal were 1.6 decades off, too high in 12, which passes (rev-vdW-DF2 was 1.0 decades off, too high in 10, and passes). The 43 full layers' densities were 27% off, which misses. On metals the outcome was right for 42 of 43 molecules that react on heating, and 18 of 27 that leave whole, which misses. Another 5 of its slowest cases hadn't ended. No rate was checked for a precursor of Mo, Ru or Hf, on a native oxide, or for any precursor on a layer. These are calculated steps on ideal slabs, and no forecast of whether or where a film grows, even where the methods agree. A rule that we built on such steps called 22 of 50 published cases of selective deposition rightly (44%), where always saying “no selectivity” gets 25."], "members": [{"member": "Ge(100)-(2×1), with one H on each dimer atom", "note": "Ge–H* + SiH₄ → Ge–SiH₃* + H₂. In r²SCAN+rVV10 that rate is 10^-13.8 s⁻¹. Our H-terminated Ge(100) is taken to keep all its H, but a dimer's loss of H₂ costs only 1.3 eV on average in r²SCAN+rVV10. So a hot face has some bare dimers, whose reactions are left out, and can outweigh those that are given.", "r²SCAN+rVV10": 2.78, "rev-vdW-DF2": 2.52, "optB88-vdW": 2.47, "HSE06-D3(BJ)": 2.68, "ωB97M-V": 3.13}, {"member": "Si(100)-(2×1), with one Cl on each dimer atom", "note": "Cl* + SiH₄ → H* + SiH₃Cl. In r²SCAN+rVV10 that rate is 10^-12.7 s⁻¹.", "r²SCAN+rVV10": 2.67, "rev-vdW-DF2": 2.6, "optB88-vdW": 2.58, "HSE06-D3(BJ)": 2.59, "ωB97M-V": 2.73}, {"member": "Si(100)-(2×1), with one H on each dimer atom", "note": "SiH₄ → SiH₃* + H*, opening one of the face's Si–Si bonds. In r²SCAN+rVV10 that rate is 10^-18.6 s⁻¹. Our H-terminated Si(100) is taken to keep all its H, but a dimer's loss of H₂ costs only 2.2 eV on average in r²SCAN+rVV10. So a hot face has some bare dimers, whose reactions are left out, and can outweigh those that are given.", "r²SCAN+rVV10": 3.29, "rev-vdW-DF2": 3.17, "optB88-vdW": 3.13, "HSE06-D3(BJ)": 3.13, "ωB97M-V": 3.33}, {"member": "Si(110), with one H on each top Si atom", "note": "Si–H* + SiH₄ → Si–SiH₃* + H₂. Another proposed path, which might be lower, came to nothing in DFT. In r²SCAN+rVV10 that rate is 10^-20.8 s⁻¹.", "r²SCAN+rVV10": 3.51, "rev-vdW-DF2": 3.45, "optB88-vdW": 3.49, "HSE06-D3(BJ)": 3.43, "ωB97M-V": 3.84}, {"member": "Si₀.₅Ge₀.₅(100)-(2×1), with one Cl on each dimer atom", "note": "Cl* + SiH₄ → H* + SiH₃Cl. In r²SCAN+rVV10 that rate is 10^-10.1 s⁻¹.", "r²SCAN+rVV10": 2.41, "rev-vdW-DF2": 2.31, "optB88-vdW": 2.26, "HSE06-D3(BJ)": 2.32, "ωB97M-V": 2.39}, {"member": "Si₀.₅Ge₀.₅(100)-(2×1), with one H on each dimer atom", "note": "Ge–H* + SiH₄ → Ge–SiH₃* + H₂. In r²SCAN+rVV10 that rate is 10^-15.9 s⁻¹. Our H-terminated SiGe(100) is taken to keep all its H, but a dimer's loss of H₂ costs only 1.7 eV on average in r²SCAN+rVV10. So a hot face has some bare dimers, whose reactions are left out, and can outweigh those that are given.", "r²SCAN+rVV10": 3.0, "rev-vdW-DF2": 2.76, "optB88-vdW": 2.74, "HSE06-D3(BJ)": 2.86, "ωB97M-V": 3.24}, {"member": "amorphous Al₂O₃ with 7.2 OH per nm²", "note": "O–H* + SiH₄ → O–SiH₃* + H₂. Its saddle is DFT's version of a proposed path's top, and wasn't joined to the reactants and the product, so a higher one may lie on the way. In r²SCAN+rVV10 that rate is 10^-1.8 s⁻¹. One of the face's protons moved to, or well towards, another atom under the bound molecule. The binding includes that, and no barrier to it was searched for.", "r²SCAN+rVV10": 1.54, "rev-vdW-DF2": 1.63, "optB88-vdW": 1.59, "HSE06-D3(BJ)": 1.58, "ωB97M-V": 1.75}, {"member": "amorphous HfO₂ with 6.7 OH per nm²", "note": "O–H* + SiH₄ → O–SiH₃* + H₂. In r²SCAN+rVV10 that rate is 10^-2.7 s⁻¹.", "r²SCAN+rVV10": 1.64, "rev-vdW-DF2": 1.72, "optB88-vdW": 1.63, "HSE06-D3(BJ)": 1.63, "ωB97M-V": 1.72}, {"member": "amorphous SiO₂ with 4.1 OH per nm²", "note": "O–H* + SiH₄ → O–SiH₃* + H₂. In r²SCAN+rVV10 that rate is 10^-9.5 s⁻¹.", "r²SCAN+rVV10": 2.34, "rev-vdW-DF2": 2.34, "optB88-vdW": 2.28, "HSE06-D3(BJ)": 2.4, "ωB97M-V": 2.62}, {"member": "amorphous Si₂N₂O with 1.7 NH₂, 3.4 OH and 3.4 NH per nm²", "note": "O–H* + SiH₄ → O–SiH₃* + H₂. In r²SCAN+rVV10 that rate is 10^-8.6 s⁻¹.", "r²SCAN+rVV10": 2.24, "rev-vdW-DF2": 2.26, "optB88-vdW": 2.22, "HSE06-D3(BJ)": 2.19, "ωB97M-V": 2.36}, {"member": "amorphous Si₃N₄ with 4.3 NH₂ and 4.3 NH per nm²", "note": "N–H* + SiH₄ → N–SiH₃* + H₂. Its saddle is very loose, or another motion's. In r²SCAN+rVV10 that rate is 10^-10.4 s⁻¹.", "r²SCAN+rVV10": 2.44, "rev-vdW-DF2": 2.44, "optB88-vdW": 2.42, "HSE06-D3(BJ)": 2.33, "ωB97M-V": 2.52}, {"member": "bare Cu(111)", "note": "SiH₄ → SiH₃* + H*. In r²SCAN+rVV10 that rate is 10^4.6 s⁻¹. By r²SCAN+rVV10 at 250 °C its H could return within a second, so its rate holds only if that H is carried off.", "r²SCAN+rVV10": 0.87, "rev-vdW-DF2": 0.95, "optB88-vdW": 1.08}, {"member": "bare Ge(100), with buckled dimers (p(2×2))", "note": "SiH₄ → SiH₃* + H*. In r²SCAN+rVV10 that rate is 10^0.2 s⁻¹. Scissions were searched for within a row of dimers. One across the trough between two rows is given only if a pose fell that way, and its top might be lower, as one molecule's was by 0.25 eV.", "r²SCAN+rVV10": 1.33, "rev-vdW-DF2": 1.53, "optB88-vdW": 1.55, "HSE06-D3(BJ)": 1.34}, {"member": "bare Mo(110)", "note": "SiH₄ → SiH₃* + H*. In r²SCAN+rVV10 that rate is 10^4.6 s⁻¹. By r²SCAN+rVV10 at 250 °C its H could return within a second, so its rate holds only if that H is carried off. Even unreacted, the molecule stays bound for over a second. The search for poses also met a reacted state (SiH₄ → SiH₂* + H* + H*) at about -3.4 eV in r²SCAN+rVV10, below the bound molecule and every product on the surface that is given. No path to it is given, so the molecule may be held more firmly than these values and rates suggest.", "r²SCAN+rVV10": 0.87, "rev-vdW-DF2": 0.87, "optB88-vdW": 0.87}, {"member": "bare Ru(0001)", "note": "SiH₄ → SiH₃* + H*. A path with no barrier was found. In r²SCAN+rVV10 that rate is 10^4.6 s⁻¹. The search for poses also met a reacted state (SiH₄ → SiH* + H* + H* + H*) at about -3.6 eV in r²SCAN+rVV10, below the bound molecule and every product on the surface that is given. No path to it is given, so the molecule may be held more firmly than these values and rates suggest.", "r²SCAN+rVV10": 0.87, "rev-vdW-DF2": 0.87, "optB88-vdW": 0.87}, {"member": "bare Si(100), with buckled dimers (p(2×2))", "note": "SiH₄ → SiH₃* + H*. In r²SCAN+rVV10 that rate is 10^3.1 s⁻¹. Scissions were searched for within a row of dimers. One across the trough between two rows is given only if a pose fell that way, and its top might be lower, as one molecule's was by 0.25 eV.", "r²SCAN+rVV10": 1.04, "rev-vdW-DF2": 1.16, "optB88-vdW": 1.16, "HSE06-D3(BJ)": 0.98}, {"member": "bare Si₀.₅Ge₀.₅(100), with buckled dimers (p(2×2))", "note": "SiH₄ → SiH₃* + H*. In r²SCAN+rVV10 that rate is 10^1.6 s⁻¹. Scissions were searched for within a row of dimers. One across the trough between two rows is given only if a pose fell that way, and its top might be lower, as one molecule's was by 0.25 eV.", "r²SCAN+rVV10": 1.19, "rev-vdW-DF2": 1.36, "optB88-vdW": 1.36, "HSE06-D3(BJ)": 1.14}, {"member": "bare TiN(100)", "note": "SiH₄ → SiH₃* + H*. In r²SCAN+rVV10 that rate is 10^0.5 s⁻¹. By r²SCAN+rVV10 at 250 °C its H could return within a second, so its rate holds only if that H is carried off.", "r²SCAN+rVV10": 1.3, "rev-vdW-DF2": 1.51, "optB88-vdW": 1.42}, {"member": "bare W(110)", "note": "SiH₄ → SiH₃* + H*. In r²SCAN+rVV10 that rate is 10^4.6 s⁻¹. By r²SCAN+rVV10 at 250 °C its H could return within a second, so its rate holds only if that H is carried off. Even unreacted, the molecule stays bound for over a second.", "r²SCAN+rVV10": 0.87, "rev-vdW-DF2": 0.87, "optB88-vdW": 0.87}, {"member": "dried amorphous SiO₂, with strained, exposed Si and 1.4 free OH per nm²", "note": "SiH₄ → SiH₃* + H*, opening one of the face's Si–O bonds. In r²SCAN+rVV10 that rate is 10^0.1 s⁻¹.", "r²SCAN+rVV10": 1.35, "rev-vdW-DF2": 1.39, "optB88-vdW": 1.32, "HSE06-D3(BJ)": 1.28, "ωB97M-V": 1.41}, {"member": "methylated amorphous SiO₂ (a model of SiOCH), with 2.8 Si–CH₃ and 1.4 OH per nm²", "note": "O–H* + SiH₄ → O–SiH₃* + H₂. In r²SCAN+rVV10 that rate is 10^-10.7 s⁻¹.", "r²SCAN+rVV10": 2.46, "rev-vdW-DF2": 2.49, "optB88-vdW": 2.44, "HSE06-D3(BJ)": 2.45, "ωB97M-V": 2.58}], "agreement": {"margin": 0.05, "all methods": {"on_each_member's_sign": {"agree": 21, "disagree": 0}, "on_each_pair's_order": {"agree": 188, "disagree": 3, "too_close_to_tell": 19}}, "rev-vdW-DF2 against r²SCAN+rVV10": {"on_each_member's_sign": {"agree": 21, "disagree": 0}, "on_each_pair's_order": {"agree": 193, "disagree": 1, "too_close_to_tell": 16}, "mean_difference": 0.00905, "mean_absolute_difference_as_percent_of_the_mean_size": 4.7, "mean_absolute_difference_in_changes_between_members_as_percent_of_their_mean_size": 14.0}, "optB88-vdW against r²SCAN+rVV10": {"on_each_member's_sign": {"agree": 21, "disagree": 0}, "on_each_pair's_order": {"agree": 190, "disagree": 1, "too_close_to_tell": 19}, "mean_difference": -0.0124, "mean_absolute_difference_as_percent_of_the_mean_size": 5.1, "mean_absolute_difference_in_changes_between_members_as_percent_of_their_mean_size": 15.3}, "HSE06-D3(BJ) against r²SCAN+rVV10": {"on_each_member's_sign": {"agree": 16, "disagree": 0}, "on_each_pair's_order": {"agree": 112, "disagree": 2, "too_close_to_tell": 6}, "mean_difference": -0.0562, "mean_absolute_difference_as_percent_of_the_mean_size": 3.2, "mean_absolute_difference_in_changes_between_members_as_percent_of_their_mean_size": 7.9}, "ωB97M-V against r²SCAN+rVV10": {"on_each_member's_sign": {"agree": 13, "disagree": 0}, "on_each_pair's_order": {"agree": 70, "disagree": 2, "too_close_to_tell": 6}, "mean_difference": 0.15, "mean_absolute_difference_as_percent_of_the_mean_size": 6.3, "mean_absolute_difference_in_changes_between_members_as_percent_of_their_mean_size": 18.3}}}]}